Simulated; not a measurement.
{"formula": "Sc2FeAgC", "space_group": "P4/mmm", "property": "magnetic moments under pressure", "method": {"name": "r²SCAN, from cells of slightly less and more volume with the shape and atoms relaxed, at 0 K", "program": "dft", "known_error": "In our tests of r²SCAN on three strongly magnetic metals, the net moment's fall with pressure was within 12% of the measured one in two of them, but three times too small in YFe₂, and in 29 crystals whose d ln m/d ln V was 1 or more, another meta-GGA found no magnetic order in half, and typically differed by a factor of two in the rest."}, "notes": ["The remaining notes are on the crystal's structure and ground state.", "r²SCAN puts the magnetic metals Cr, Fe and Co too low in energy beside many of their compounds, so one that has been made can seem unstable, most of all where that element is among its competing phases.", "r²SCAN can give a metal moments that are too large, or that the real one lacks, and can choose the wrong order."], "values": {"log_moment_slope_with_log_volume": 1.16, "hydrostatic_bulk_modulus_GPa": 116}, "structure": {"cell": {"a": 4.606, "c": 3.708}, "sites": [["Sc", "2e", 0, 0.5, 0.5], ["Fe", "1a", 0, 0, 0], ["Ag", "1c", 0.5, 0.5, 0], ["C", "1b", 0, 0, 0.5]], "relaxed_in": "r²SCAN", "starting_structure": "a calculated one from the Alexandria database"}, "ground_state": {"method": "r²SCAN", "program": "dft", "energy_above_hull_meV_per_atom": 29, "magnetic_order": "antiferromagnetic"}, "notes_on_the_results": {"notes": ["With 2% less and more volume (steps of 0.02 in ln V), and the shape and atoms relaxed, in the same magnetic order, the pressure changes by +2.43 and −2.23 GPa, which is a bulk modulus of 116 GPa. Each 1% of volume changes a by 0.37% and c by 0.27%.", "The integral of the spin density's size, which is 0.57 μB per atom, changes by −2.35% when squeezed and by +2.28% when stretched, so d ln m/d ln V is 1.16."]}, "run_times": {"this_property": ["r²SCAN relaxation in a fixed cell, 5 runs (10 atoms, 576 k-points, spin-polarised, 1 step): 17 to 26 s each on 16 vCPUs (Intel Xeon), summing to 1.8 min."]}}